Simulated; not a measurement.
{"formula": "YbZr(PO4)2", "space_group": "C2", "property": "band gap", "method": {"name": "HSE06, without phonons or spin–orbit coupling", "program": "dft", "known_error": "In our tests on two compounds of divalent ytterbium, HSE06's gap without spin–orbit coupling was 0.3 and 0.85 eV narrower than the measured one."}, "notes": ["Whether the gap is direct is judged in the zone of the magnetic cell, which is twice as large as the crystal's primitive cell and folds its bands.", "HSE06 with spin–orbit coupling isn't set up here for magnets.", "Spin–orbit coupling, which is left out, splits a partly filled f shell, and may change this gap markedly.", "The remaining notes are on the crystal's structure and ground state.", "r²SCAN binds trivalent Yb too weakly, by about 0.6 eV for each Yb atom beyond its usual error, and divalent YbCl₂ by 0.4, in our tests against measurement. It also puts Yb's filled 4f levels too high, which narrows the gap of a compound of divalent Yb or closes it.", "r²SCAN can give a metal moments that are too large, or that the real one lacks, and can choose the wrong order."], "caution": "Some of these results are doubtful; see the notes after them.", "values": {"band_gap_eV": 0.47, "gap_type": "indirect, but nearly direct", "least_direct_gap_eV": 0.48, "band_gap_with_spin_orbit_eV": null}, "structure": {"cell": {"a": 7.34, "b": 4.904, "c": 7.76, "beta": 91.53}, "sites": [["Yb", "2a", 0, 0, 0], ["Zr", "2b", 0, -0.0099, 0.5], ["P", "4c", 0.1172, 0.5566, 0.2592], ["O", "4c", 0.051, 0.7465, 0.7277], ["O", "4c", 0.0661, 0.255, 0.2754], ["O", "4c", 0.2008, 0.6186, 0.0867], ["O", "4c", 0.2339, 0.653, 0.4182]], "relaxed_in": "r²SCAN", "starting_structure": "a calculated one from the Alexandria database"}, "ground_state": {"method": "r²SCAN", "program": "dft", "energy_above_hull_meV_per_atom": 60, "band_gap_eV": 0.0, "band_gap_with_spin_orbit_eV": 0.0, "magnetic_order": "ferrimagnetic", "kind_of_order_is_decided_in_this_method": false}, "notes_on_the_results": {"notes": ["HSE06 loses the moments that r²SCAN has, so its result is for a state without any.", "The remaining notes are on the crystal's structure and ground state.", "The magnetic order is undecided, since the lowest states are too close to rank with confidence.", "With an open 4f shell on Yb, the crystal may really have a gap: in our tests r²SCAN left none in NaYbS₂, to which HSE06 gave 2.2 eV.", "Spin–orbit coupling takes the ground state's density of states at the Fermi level from 0.53 to 0.64 per eV per atom."]}, "run_times": {"this_property": ["HSE06 single point with band energies, with its SCF unconverged, 2 runs (24 atoms, 60 k-points, bands at 5 k-points, spin-polarised): 3.4 to 5.5 min each on 16 vCPUs (Intel Xeon).", "HSE06 single point with band energies, 2 runs (24 atoms, 60 k-points, bands at 5 k-points, spin-polarised): 24 to 28 min each on 16 vCPUs.", "Together these used 16 vCPU-hours."]}}